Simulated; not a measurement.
{"formula": "Li4NiPd3O8", "space_group": "C2/m", "property": "relaxed structure and formation energy", "method": {"name": "r²SCAN+U (U = 2.4 eV on Ni)", "program": "dft", "known_error": "On oxides and halides with a U in our tests, it missed measured formation enthalpies by 0.03 eV per atom and volumes by 1% on average. Its competing phases and elements may have used any of our builds. Put on one zero, their energies agreed within 0.13 meV per atom in nine of ten, but about one magnetic run in fifty ended in another state."}, "notes": ["A learned potential took the relaxation's first steps, and DFT finished it. No distortion of lower symmetry was looked for, except any that an order of spins or orbitals brings, so the crystal may be unstable against one.", "The hull is built from a list of measured and predicted phases of these elements, in the same method. Most of those were relaxed by a learned potential and then loosely by DFT, which in a few left the potential's cell as it was.", "The energies of the metals with a U, and of O₂, F₂ and Cl₂, each have a shift that is fitted to measured formation enthalpies.", "A label such as Li1 counts that element's sites, in the structure's order.", "The formation energy is relative to bcc Li, Ni's fitted energy, fcc Pd (ferromagnetic in r²SCAN, unlike the real metal; the moments lower that metal by about 10 meV per Pd atom) and O₂'s fitted energy.", "Our list of phases has no other structure of this formula, so none was compared.", "In our tests on oxides of divalent Mn or Ni, the gap in r²SCAN with a U was mostly too narrow, by up to 1.8 eV.", "r²SCAN+U can choose the wrong magnetic order, or give one to a crystal that really has none."], "caution": "Some of these results are doubtful; see the notes after them.", "structure": {"cell": {"a": 10.709, "b": 5.835, "c": 5.686, "beta": 118.8}, "sites": [["Li", "2a", 0, 0, 0], ["Li", "2b", 0, 0.5, 0], ["Li", "4f", 0.25, 0.25, 0.5], ["Ni", "2c", 0, 0, 0.5], ["Pd", "2d", 0, 0.5, 0.5], ["Pd", "4e", 0.25, 0.25, 0], ["O", "4i", 0.2093, 0, 0.1993], ["O", "4i", 0.2396, 0, 0.7433], ["O", "8j", 0.0339, 0.2576, 0.7719]], "relaxed_in": "r²SCAN+U (U = 2.4 eV on Ni)", "before_relaxation": {"source": "a calculated one from the Alexandria database", "space_group": "C2/m", "cell": {"a": 10.9, "b": 5.92, "c": 5.753, "beta": 118.75}, "sites": [["Li", "2a", 0, 0, 0], ["Li", "2b", 0, 0.5, 0], ["Li", "4f", 0.25, 0.25, 0.5], ["Ni", "2c", 0, 0, 0.5], ["Pd", "2d", 0, 0.5, 0.5], ["Pd", "4e", 0.25, 0.25, 0], ["O", "4i", 0.2087, 0, 0.1997], ["O", "4i", 0.2381, 0, 0.741], ["O", "8j", 0.0338, 0.2576, 0.7708]]}}, "values": {"formation_energy_eV_per_atom": -1.303, "energy_above_hull_meV_per_atom": 78, "band_gap_eV": 0.47, "density_g_per_cm3": 5.69, "volume_Å3_per_atom": 9.73, "magnetic_order": "antiferromagnetic", "kind_of_order_is_decided_in_this_method": true, "net_moment_μB_per_formula_unit": 0.0, "dimensions_of_bonding": 3, "is_polar": false, "nearest_neighbours_Å": {"Li–O": 1.96, "Pd–O": 2.0, "Ni–O": 2.06}, "neighbours": {"Li1": "6 O (2 at 1.96 and 4 at 2.13 Å) [LiO₆ octahedron, angles 82 to 98°]", "Li2": "6 O (4 at 2.07 and 2 at 2.45 Å) [LiO₆ octahedron, uneven bonds, angles 83 to 97°]", "Li3": "6 O (2 at 2.05, 2 at 2.13 and 2 at 2.67 Å) [LiO₆ octahedron, uneven bonds, angles 79 to 101°]", "Ni": "6 O (4 at 2.06 and 2 at 2.25 Å) [NiO₆ octahedron, angles 79 to 101°]", "Pd1": "6 O (4 at 2.00 and 2 at 2.74 Å) [PdO₄ square]", "Pd2": "6 O (2 at 2.02, 2 at 2.03 and 2 at 2.04 Å) [PdO₆ octahedron, angles 84 to 96°]", "O1": "3 Li (1 at 1.96 and 2 at 2.13 Å) and 3 Pd (2 at 2.02 and 1 at 2.74 Å)", "O2 and O3": "2 Pd at 2.00 to 2.04 Å, 3 Li (2 at 2.05 to 2.13 and 1 at 2.45 to 2.67 Å) and 1 Ni at 2.06 to 2.25 Å"}, "shortest_distances_of_other_pairs_Å": {"Li–Ni": 2.84, "Li–Pd": 2.84, "Li–Li": 2.92, "Ni–Pd": 2.92, "Pd–Pd": 2.92}, "lowest_mixture_of_other_formulas": [{"formula": "Li2PdO3", "space_group": "C2/m", "share_of_atoms": 0.675, "formation_energy_eV_per_atom": -1.517, "structure_is_from": "the Materials Project"}, {"formula": "LiPd3O4", "space_group": "P-43n", "share_of_atoms": 0.2, "formation_energy_eV_per_atom": -1.014, "structure_is_by_analogy": true}, {"formula": "NiO", "space_group": "Fm-3m", "share_of_atoms": 0.125, "formation_energy_eV_per_atom": -1.234, "structure_is_from": "the Materials Project"}], "energy_above_that_mixture_meV_per_atom": 78}, "notes_on_the_results": {"notes": ["Through their 6 O, Li1 and Li3 each share edges with 6 Li, 2 Ni and 4 Pd, and corners with 6 Pd. Through its 6 O, Li2 shares edges with 6 Li and 6 Pd, and corners with 6 Ni. Through its 6 O, Ni shares edges with 6 Li and 6 Pd, and corners with 6 Li. Through its 6 O, each Pd shares edges with 6 Li, 2 Ni and 4 Pd, and corners with 6 Li.", "Occupations of the d shells' natural orbitals, out of 1 for each spin, with U = 2.4 eV on Ni: Ni, majority 1.00 × 3, 0.99 × 2 and minority 1.00, 0.99 × 2, 0.17, 0.12.", "The electrons with a U may settle in several states, and this is the lowest that a search found in this cell.", "Whether the band gap is direct is left open, since the calculated cell, of 32 atoms, is nearly 4 copies of a smaller one, whose bands it folds together."]}, "run_times": {"relaxation_and_ground_state": ["The learned potential PET-OMat, first guess at the structure, which DFT may not use (16 atoms): 10 s on 4 vCPUs (AMD EPYC).", "r²SCAN+U single point, 6 runs (16 atoms): from 15 s (72 k-points, light settings) to 31 s (100 k-points, spin-polarised, light settings) on 4 vCPUs (Intel Xeon), summing to 2.2 min.", "r²SCAN+U single point, 11 runs (spin-polarised): from 5 s (32 atoms, 36 k-points, light settings) to 77 s (32 atoms, 128 k-points) on 16 vCPUs, summing to 3.6 min.", "r²SCAN+U relaxation (16 atoms, 120 k-points, spin-polarised, 6 steps): 8 s on 16 vCPUs (AMD EPYC).", "r²SCAN+U search for the lowest filling of the orbitals (32 atoms, 8 k-points, spin-polarised, light settings): 54 s on 4 vCPUs (Intel Xeon).", "r²SCAN+U single point with band energies, 2 runs (32 atoms, 128 k-points, spin-polarised): 81 s (bands at 29 k-points) and 2.6 min (bands at 245 k-points) on 16 vCPUs (Intel Xeon).", "Together these used 2.3 vCPU-hours."]}}